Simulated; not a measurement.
{"formula": "CsMn5S8", "space_group": "P1", "property": "effective masses", "method": {"name": "r²SCAN without spin–orbit coupling or phonons, as the bare bands' conductivity masses, averaged over each edge's carriers at 300 K", "program": "The DFT code and BoltzTraP2 26.3.1", "known_error": "We have no test on magnets, whose masses depend strongly on the functional."}, "notes": ["A carrier's mass is the harmonic mean over directions.", "The distance to the next band is the least at one k-point, among the states within 0.1 eV of the edge.", "A density-of-states mass is that of one band with both spins which would hold as many carriers.", "The moments are held in their order, which a real crystal may have lost at 300 K. Another order, even of nearly the same energy, can halve or double a heavy mass.", "Coordinates of k are in the reciprocal axes of the conventional cell.", "The remaining notes are on the crystal's structure and ground state.", "The crystal's structure is within 0.1 Å of space group P-1.", "r²SCAN can choose the wrong magnetic order, or give one to a crystal that really has none."], "caution": "Some of these results are doubtful; see the notes after them.", "structure": {"cell": {"a": 3.765, "b": 8.917, "c": 8.927, "alpha": 105.5, "beta": 96.22, "gamma": 90.6}, "sites": [["Cs", "1a", 0, 0, 0], ["Mn", "1a", 0.0827, 0.4706, 0.3099], ["Mn", "1a", 0.2251, 0.8408, 0.4208], ["Mn", "1a", 0.5052, 0.5015, 0.0007], ["Mn", "1a", 0.7614, 0.165, 0.5796], ["Mn", "1a", 0.9319, 0.5288, 0.6892], ["S", "1a", 0.108, 0.6526, 0.1651], ["S", "1a", 0.173, 0.3326, 0.5008], ["S", "1a", 0.3275, 0.0222, 0.6581], ["S", "1a", 0.4863, 0.6632, 0.8343], ["S", "1a", 0.5231, 0.3364, 0.164], ["S", "1a", 0.6597, 0.9811, 0.3426], ["S", "1a", 0.8231, 0.6665, 0.4963], ["S", "1a", 0.9016, 0.3485, 0.8362]], "relaxed_in": "r²SCAN", "starting_structure": "a calculated one from the Alexandria database"}, "values": {"electron_mass_mₑ": 1.1, "electron_masses_by_direction_mₑ": {"at 7° from [011]": 0.51, "at 33° from [110]": 2.1, "at 25° from [1−11]": 4.4}, "electron_density_of_states_mass_mₑ": 1.7, "effective_density_of_conduction_states_at_300_K_per_cm3": 5.8e+19, "conduction_bottom_at": "near k = (0.1, 0.46, −0.42)", "distance_to_the_next_conduction_band_of_its_spin_eV": 0.23, "distance_to_the_conduction_bottom_of_the_other_spin_eV": 0.04, "hole_mass_mₑ": 2.0, "hole_masses_by_direction_mₑ": {"at 5° from a": 0.82, "at 13° from b": 6.7, "at 13° from the normal to the ab plane": 10}, "hole_density_of_states_mass_mₑ": 2.4, "effective_density_of_valence_states_at_300_K_per_cm3": 9.5e+19, "valence_top_at": "near k = (0.01, 0.43, −0.13)", "distance_to_the_next_valence_band_of_its_spin_eV": 0.06, "distance_to_the_valence_top_of_the_other_spin_eV": 0.17}, "ground_state": {"method": "r²SCAN", "program": "dft", "energy_above_hull_meV_per_atom": 19, "magnetic_order": "ferrimagnetic", "kind_of_order_is_decided_in_this_method": false}, "notes_on_the_results": {"notes": ["HSE06 puts the conduction bottom at zone-boundary point k = (0, 0.5, −0.5), so the electrons' masses may differ from these.", "HSE06 puts the valence top at zone-boundary point k = (0, 0.5, 0), so the holes' masses may differ from these.", "The gap of these bands, 0.32 eV, is well under HSE06's, 0.99, but HSE06 can overstate the gaps of such compounds, so either may be the nearer.", "The real crystal may be a metal, without these band edges.", "The remaining notes are on the crystal's structure and ground state.", "The crystal's relaxation began in space group C2/m with 14 atoms in the primitive cell, and didn't keep that symmetry.", "Against the structure on which the magnetic orders were first compared, the lowest one's relaxation strains the crystal by up to 5.7% and shifts atoms by up to 0.33 Å.", "Without a U, the gap in r²SCAN of a compound with moments on an open d shell can be several times too narrow."]}, "run_times": {"this_property": ["r²SCAN single point with band energies, 6 runs (14 atoms, 160 k-points, spin-polarised): from 14 s (bands at 2 k-points) to 43 s (bands at 251 k-points) on 16 vCPUs (AMD EPYC), summing to 3.3 min.", "BoltzTraP2, band interpolation and Boltzmann transport (14 atoms, 10 bands, 600 irreducible k-points): 8 s on 4 vCPUs (AMD EPYC).", "Together these used 54 vCPU-minutes."]}}